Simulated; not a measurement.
{"formula": "Ba4BiAsO", "space_group": "I4mm", "property": "lattice thermal conductivity", "of": {"temperature_K": 300}, "method": {"name": "the phonons' Boltzmann equation with three-phonon, four-phonon and isotope scattering, and wave-like tunnelling between branches, on forces from r²SCAN+rVV10", "program": "The DFT code, phono3py 4.13 and FourPhonon 1.3, with our own scripts for the force constants", "known_error": "In our test of r²SCAN near 300 K on 7 crystals with such strongly damped phonons, it was typically a factor of 1.4 from the measured value, and mostly too low."}, "notes": ["The crystal is taken as perfectly ordered, and any mixing of its elements on one kind of site, as in a solid solution, would usually lower the conductivity, and greatly if their masses differ widely.", "The conductivity is a mean over directions, for the perfect lattice as it is at 0 K, whether or not that survives to this temperature.", "The force constants were fitted to the forces in 148 randomly displaced supercells, with Born charges found by perturbation theory with r²SCAN.", "The strongest bonds set the cubic forces' share, which says little of a loosely held atom.", "The carriers' medians are weighted by the heat that each mode carries, and that of the free path needn't be the product of the other two. These medians follow whichever modes still carry the heat, so more scattering can raise them.", "Branches are counted from the lowest at each wavevector.", "The phonons' mesh has 1,350 wavevectors, and a listed mode's share of the heat is that of all its equivalent wavevectors together. The modes nearest Γ also stand for the longer waves that the mesh misses, so their shares, and those of the lowest frequencies, depend on the mesh. The four-phonon rates are sampled at random, so the lifetime and share of a mode that is scattered mostly that way can be far off.", "Tunnelling between branches is in the conductivity, and is left out of the shares of the heat and of the medians.", "An element's sites are numbered in the order in which the structure lists them.", "Wavevectors q are in the reciprocal axes of the conventional cell.", "The vibrations are calculated without spin–orbit coupling, which can shift them with such heavy atoms.", "The remaining notes are on the crystal's structure and ground state.", "The ground state's two gaps alone don't show whether spin–orbit coupling has inverted the bands.", "Without spin–orbit coupling, the gap in r²SCAN+rVV10 of a compound of Pb, Bi or Po can be far wider than the real one, as it is in PbTe and Bi₂Te₃.", "With spin–orbit coupling a gap in r²SCAN+rVV10 is usually too narrow, unless the bands are inverted, so it needn't be nearer the real one than the gap without."], "caution": "Some of these results are doubtful; see the notes after them.", "values": {"conductivity_W_per_m_K": 0.8, "conductivity_by_axis_W_per_m_K": {"a": 0.89, "b": 0.89, "c": 0.63}, "isotopically_pure_conductivity_W_per_m_K": 0.8, "conductivity_in_100_nm_grains_W_per_m_K": 0.65, "conductivity_by_axis_within_one_100_nm_grain_W_per_m_K": {"a": 0.75, "b": 0.75, "c": 0.46}, "frequency_below_which_heat_is_carried_in_100_nm_grains_cm-1": {"50%": 44, "90%": 275}, "percent_of_heat_by_the_lowest_three_branches_in_100_nm_grains": 49, "lattice_thermal_diffusivity_mm2_per_s": 0.7, "isochoric_heat_capacity_MJ_per_m3_K": 1.14, "heat_carriers": {"median_free_path_nm": 13, "median_speed_km_per_s": 1.8, "median_lifetime_ps": 6.4, "percent_of_heat_capacity_that_carries_half_the_heat": 0.95}, "frequency_below_which_heat_is_carried_cm-1": {"50%": 27, "90%": 242}, "percent_of_heat_by_frequency_cm-1": {"0 to 50": 65, "50 to 100": 16, "100 to 150": 6, "150 to 200": 3, "200 to 250": 1, "250 to 300": 5, "over 300": 4}, "percent_of_heat_by_branch": {"1": 21, "2": 18, "3": 20, "4": 3, "5": 6, "6": 2, "7 to 21": 30}, "modes_that_carry_the_most_heat": [{"branch": 3, "at": "q = (1/15, 0, 1/3)", "equivalent_wavevectors": 8, "frequency_cm-1": 24, "speed_km_per_s": 3.1, "lifetime_ps": 24, "percent_of_heat": 6.1}, {"branch": 1, "at": "q = (1/15, 0, 0)", "equivalent_wavevectors": 4, "frequency_cm-1": 8, "speed_km_per_s": 1.8, "lifetime_ps": 140, "percent_of_heat": 5.1}, {"branch": 3, "at": "q = (1/15, 0, 0)", "equivalent_wavevectors": 4, "frequency_cm-1": 14, "speed_km_per_s": 3.2, "lifetime_ps": 24, "percent_of_heat": 2.8}, {"branch": 3, "at": "q = (0, 0, 1/3)", "equivalent_wavevectors": 2, "frequency_cm-1": 20, "speed_km_per_s": 3.3, "lifetime_ps": 29, "percent_of_heat": 2.7}, {"branch": 1, "at": "q = (1/15, 0, 1/3)", "equivalent_wavevectors": 8, "frequency_cm-1": 13, "speed_km_per_s": 1.8, "lifetime_ps": 30, "percent_of_heat": 2.5}, {"branch": 2, "at": "q = (1/15, 0, 0)", "equivalent_wavevectors": 4, "frequency_cm-1": 9, "speed_km_per_s": 2.0, "lifetime_ps": 53, "percent_of_heat": 2.4}, {"branch": 2, "at": "q = (1/15, 0, 1/3)", "equivalent_wavevectors": 8, "frequency_cm-1": 14, "speed_km_per_s": 1.8, "lifetime_ps": 22, "percent_of_heat": 1.9}, {"branch": 1, "at": "q = (1/15, 1/15, 0)", "equivalent_wavevectors": 4, "frequency_cm-1": 11, "speed_km_per_s": 1.8, "lifetime_ps": 58, "percent_of_heat": 1.9}], "heat_capacity_weighted_anharmonic_linewidth_percent_of_frequency": 5.7, "cubic_forces_at_classical_thermal_displacements_percent_of_harmonic": 19, "four_phonon_percent_of_heat_carrying_phonons_scattering": 18, "tunnelling_percent_of_conductivity": 16}, "structure": {"cell": {"a": 5.169, "c": 18.385}, "sites": [["Ba", "2a", 0, 0, 0], ["Ba", "2a", 0, 0, 0.3566], ["Ba", "4b", 0, 0.5, 0.1608], ["Bi", "2a", 0, 0, 0.8048], ["As", "2a", 0, 0, 0.5341], ["O", "2a", 0, 0, 0.1395]], "relaxed_in": "r²SCAN+rVV10", "starting_structure": "a calculated one, made by putting other elements into a structure from the Materials Project or the Crystallography Open Database and relaxing it with the learned potential PET-OMat"}, "ground_state": {"method": "r²SCAN+rVV10", "program": "dft", "energy_above_hull_meV_per_atom": 0, "magnetic_order": "none"}, "notes_on_the_results": {"notes": ["The conductivity would be 22% higher without four-phonon scattering, and unchanged in the relaxation-time approximation.", "Our own correction for the longest sound waves, which phono3py's mesh samples poorly, gives 11% of the conductivity.", "The grains' walls are taken to scatter every phonon. The conductivity in grains includes 0.13 W/(m K) of tunnelling, which was calculated again with the walls' scattering added to the modes' widths. The values by axis within one grain include tunnelling.", "Tunnelling isn't calculated again for the mean values without four-phonon scattering and with one isotope of each element, but is held at 0.13 W/(m K).", "By the fitted force constants, the lowest optical mode at Γ is 42 cm⁻¹, moving the atoms mostly perpendicular to c, with 78% of its kinetic energy on Ba (65% on Ba1) and 20% on Bi; and the lowest mode of the waves that double the cell, at q = (1/2, 1/2, 0), is 23 cm⁻¹, with 97% of its kinetic energy on Ba (53% on Ba1 and 32% on Ba3). Under 40 cm⁻¹ the fit can be off by tens of cm⁻¹, and can hide a weak instability. A mode can be low because its atoms are heavy, so these shares needn't show which atom is held most loosely.", "At 300 K its phonons are strongly damped. Heat then also shifts their frequencies, which is left out, and can change the value by a third or more.", "A separate calculation of its harmonic spectrum, by frozen waves, found no imaginary mode at its own wavevectors."]}, "run_times": {"this_property": ["Drawing of randomly displaced supercells: 1 s on 4 vCPUs (AMD EPYC).", "r²SCAN+rVV10 single point, 120 runs: from 9 s (28 atoms, 2×2×2 k-mesh) to 23 s (35 atoms, 12 k-points) on 16 vCPUs (AMD EPYC), summing to 25 min.", "r²SCAN+rVV10 single point, 32 runs (21 atoms, 12 k-points): 18 to 36 s each on 4 vCPUs (AMD EPYC), summing to 13 min.", "r²SCAN DFPT permittivity and Born charges with their ground state (7 atoms, 100 k-points, 600-point k-mesh for the density and further k-points of its own for the field's response): 81 s on 16 vCPUs (Intel Xeon Platinum 8175M).", "phono3py and FourPhonon, phonon Boltzmann transport with three-phonon scattering and randomly sampled four-phonon processes, after a fit of force constants to given forces (7 atoms, 1,350 three-phonon q-points): 2.6 min on 16 vCPUs (Intel Xeon).", "Together these used 8.6 vCPU-hours."]}}